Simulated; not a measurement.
{"formula": "SnGeO3", "space_group": "R-3", "property": "electric field gradients and quadrupole couplings", "method": {"name": "r²SCAN", "program": "dft", "known_error": "In our tests on 74 crystals, 83 quadrupole couplings of various elements lay typically 10% from the measured ones, and within 25% four times in five, though small ones can be far off."}, "notes": ["The gradients are for atoms at rest. Vzz is the tensor's principal value of largest size. A coupling is the size of eQVzz/h, for the isotope's tabulated quadrupole moment Q (Stone, IAEA, INDC(NDS)-0833, 2021). A site's number counts its element's sites in the structure's order.", "Spin–orbit coupling is left out, which can move the gradients at and beside Sn. In our tests it moved some heavy elements' by next to nothing, and Bi's in Bi₂Se₃ by over half.", "The remaining notes are on the crystal's structure and ground state.", "The gap in r²SCAN is typically 20 to 30% too narrow, by our tests."], "caution": "Some of these results are doubtful; see the notes after them.", "structure": {"cell": {"a": 15.534, "c": 7.192}, "sites": [["Sn", "18f", 0.0308, 0.2475, 0.4791], ["Ge", "18f", 0.0372, 0.2202, 0.9798], ["O", "18f", 0.0056, 0.7443, 0.215], ["O", "18f", 0.0161, 0.4462, 0.8039], ["O", "18f", 0.0621, 0.8794, 0.9003]], "relaxed_in": "r²SCAN", "starting_structure": "a calculated one from the Alexandria database"}, "values": {"sites": {"Sn": {"Vzz_1e21_V_per_m2": -24.7, "asymmetry": 0.29}, "Ge": {"Vzz_1e21_V_per_m2": -3.36, "asymmetry": 0.66, "isotope": "73Ge", "quadrupole_coupling_size_MHz": 15.9, "highest_NQR_line_MHz": 2.56}, "O1": {"Vzz_1e21_V_per_m2": -9.32, "asymmetry": 0.86, "Vzz_axis": "at 88° to its shortest bond (to Ge)", "isotope": "17O", "quadrupole_coupling_size_MHz": 5.77, "highest_NQR_line_MHz": 1.56}, "O2": {"Vzz_1e21_V_per_m2": 9.09, "asymmetry": 0.35, "Vzz_axis": "towards a neighbouring Ge", "isotope": "17O", "quadrupole_coupling_size_MHz": 5.63, "highest_NQR_line_MHz": 1.65}, "O3": {"Vzz_1e21_V_per_m2": 11.7, "asymmetry": 0.6, "Vzz_axis": "at 26° to its shortest bond (to Ge)", "isotope": "17O", "quadrupole_coupling_size_MHz": 7.24, "highest_NQR_line_MHz": 2.05}}}, "ground_state": {"method": "r²SCAN", "program": "dft", "energy_above_hull_meV_per_atom": 62, "magnetic_order": "none"}, "notes_on_the_results": {"notes": ["By Löwdin's projections, O1's p orbital along the axis of Vzz holds 1.85 electrons, and the two across it 1.60 each on average; O2's p orbital along the axis of Vzz holds 1.53 electrons, and the two across it 1.76 each on average; O3's p orbital along the axis of Vzz holds 1.49 electrons, and the two across it 1.79 each on average. These counts move charge from anions to cations, so they compare only between sites with like neighbours, and to about 0.03 electron. In our tests such counts followed large changes of a gradient, but not always those of about 10%.", "Where the asymmetry is near 1, Vzz's sign and axis say little.", "The remaining notes are on the crystal's structure and ground state.", "Another structure of this formula, one from OQMD in space group R-3 too but with its atoms arranged differently, lies 61 meV per atom below the crystal."]}, "run_times": {"this_property": ["r²SCAN single point with electric field gradients (30 atoms, 112 k-points): 16 s on 16 vCPUs (AMD EPYC).", "r²SCAN single point (30 atoms, 112 k-points): 17 s on 16 vCPUs (AMD EPYC).", "Together these used 8.8 vCPU-minutes."]}}